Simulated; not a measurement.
{"formula": "Au4Al3", "space_group": "I4/mmm", "property": "phonon-limited electrical resistivity", "method": {"name": "Harmonic phonons and their coupling to the electrons by linear response in r²SCAN, without spin–orbit coupling, and then the Boltzmann equation, whose result our own script scales to the converged plasma energy", "program": "dft", "known_error": "In our tests it gave 0.35 to 1.6 times the measured resistivities of 37 compounds, and typically 0.85 times."}, "notes": ["The mesh of phonons stands for a supercell 16 Å wide. The electrons' smearing of 0.4 eV, with which the phonons were calculated, can hide a weak charge-density wave. For the sums over the Fermi surface, the phonons and their coupling were interpolated onto a much denser mesh.", "The resistivity that is given without an axis is the inverse of the conductivity's mean over directions, the mean free path is a mean too, and the plasma energy a root mean square.", "Spin–orbit coupling is left out, which may matter with Au.", "In our tests on 20 superconductors, λ in r²SCAN was typically 1.5 times the value inferred from experiment."], "caution": "Some of these results are doubtful; see the notes after them.", "values": {"resistivity_300K_microohm_cm": 18, "resistivity_by_axis_300K_microohm_cm": {"a": 16, "c": 23}, "resistivity_rise_300K_percent_per_K": 0.35, "resistivity_77K_microohm_cm": 3.9, "resistivity_of_8nm_wire_along_best_of_three_axes_300K_microohm_cm": 35, "current_weighted_mean_free_path_300K_nm": 14, "drude_lifetime_300K_fs": 12, "electronic_thermal_conductivity_by_wiedemann_franz_300K_W_per_m_K": 40, "plasma_energy_eV": 4.8, "plasma_energy_by_axis_eV": {"a": 5.2, "c": 4.0}, "root_mean_square_fermi_speed_1e6_m_per_s": 1.05, "states_of_both_spins_at_fermi_level_per_eV_per_atom": 0.13, "electron_phonon_coupling_lambda": 0.32, "transport_electron_phonon_coupling": 0.36, "phonon_energy_below_which_half_of_the_transport_coupling_lies_meV": 5.1, "phonon_energy_below_which_half_of_the_resistivity_at_77K_lies_meV": 4.6}, "structure": {"cell": {"a": 3.476, "c": 19.121}, "sites": [["Au", "4e", 0, 0, 0.1572], ["Au", "4e", 0, 0, 0.4289], ["Al", "2a", 0, 0, 0], ["Al", "4e", 0, 0, 0.2924]], "relaxed_in": "r²SCAN", "starting_structure": "a calculated one from the Alexandria database"}, "ground_state": {"method": "r²SCAN", "program": "dft", "energy_above_hull_meV_per_atom": 21, "magnetic_order": "none"}, "notes_on_the_results": {"notes": ["The density of states is averaged over much less than 0.1 eV, and a mean over that range differs from it.", "In μΩ cm, the resistivity is 1207 times the transport coupling, λ_tr, over the square of the plasma energy in eV, times 0.98 for how fully 300 K excites the phonons, and times 0.98 for the rest: the current favours the states that scatter least, and the bands change within kT of the Fermi level. The rise with temperature and the value at 77 K are by Ziman's formula, which at 77 K lay 10 to 80% above the full Boltzmann equation in our tests.", "The wire is a square one along a, the best of three directions at right angles, whose walls scatter every electron diffusely. Wires in other directions may differ: in our two tests on cubic metals, they gave up to 7% more in NiAl, and about twice as much in ReO₃.", "The mean free path isn't scaled to the converged plasma energy, and its convergence with the mesh for the Fermi surface wasn't checked. With an eighth of the points on the mesh for the Fermi surface, the resistivity comes out 2% lower, and changes by up to 3% along single directions, and the wire's differs by 1%. The full mesh's density of states is within 3% of the converged one. The phonons' own mesh wasn't refined. The phonons were calculated directly at none of the wavevectors that would double the primitive cell, so an instability there could be missed."]}, "run_times": {"this_property": ["r²SCAN single point, 2 runs (7 atoms): 6 s (100 k-points) and 13 s (800 k-points) on 4 vCPUs (Intel Xeon).", "r²SCAN relaxation (7 atoms, 324 k-points, 4 steps): 12 s on 4 vCPUs (Intel Xeon 6975P-C).", "r²SCAN DFPT electron–phonon coupling with its ground state, Boltzmann resistivity and Eliashberg equations (7 atoms, 200 k-points, 25-point q-mesh, 5,400-point fine k- and q-mesh): 8.3 min on 60 vCPUs (AMD EPYC).", "Together these used 8.4 vCPU-hours."]}}